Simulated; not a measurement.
{"formula": "MnTa2O6", "space_group": "Pbcn", "property": "relaxed structure and formation energy", "method": {"name": "r²SCAN+U (U = 1.7 eV on Mn)", "program": "dft", "known_error": "On oxides and halides with a U in our tests, it missed measured formation enthalpies by 0.03 eV per atom and volumes by 1% on average. Its competing phases and elements may have used any of our builds. Put on one zero, their energies agreed within 0.13 meV per atom in nine of ten, but about one magnetic run in fifty ended in another state."}, "notes": ["A learned potential took the relaxation's first steps, and DFT finished it. No distortion of lower symmetry was looked for, except any that an order of spins or orbitals brings, so the crystal may be unstable against one.", "The values with spin–orbit coupling rest on a further run, with no atom moved and the spins started along c. All the others leave it out.", "The hull is built from a list of measured and predicted phases of these elements, in the same method. Most of those were relaxed by a learned potential and then loosely by DFT, which in a few left the potential's cell as it was.", "The energies of the metals with a U, and of O₂, F₂ and Cl₂, each have a shift that is fitted to measured formation enthalpies.", "A label such as Ta1 counts that element's sites, in the structure's order.", "A crystal with this formula and space group has been made, but this one began from another, predicted structure, and needn't have the same arrangement of atoms.", "The formation energy is relative to Mn's fitted energy, bcc Ta and O₂'s fitted energy.", "In our tests on oxides of divalent Mn or Ni, the gap in r²SCAN with a U was mostly too narrow, by up to 1.8 eV.", "r²SCAN+U can choose the wrong magnetic order, or give one to a crystal that really has none."], "structure": {"cell": {"a": 4.737, "b": 17.238, "c": 5.145}, "sites": [["Mn", "4c", 0, 0.1064, 0.25], ["Ta", "4c", 0, 0.4456, 0.25], ["Ta", "4c", 0, 0.7808, 0.25], ["O", "8d", 0.217, 0.4658, 0.5678], ["O", "8d", 0.2331, 0.1292, 0.6104], ["O", "8d", 0.2376, 0.2123, 0.0725]], "relaxed_in": "r²SCAN+U (U = 1.7 eV on Mn)", "before_relaxation": {"source": "a calculated one from the Materials Project", "space_group": "Pbcn", "cell": {"a": 4.731, "b": 17.217, "c": 5.144}, "sites": [["Mn", "4c", 0, 0.1071, 0.25], ["Ta", "4c", 0, 0.4459, 0.25], ["Ta", "4c", 0, 0.7809, 0.25], ["O", "8d", 0.2179, 0.4652, 0.5697], ["O", "8d", 0.2325, 0.129, 0.6081], ["O", "8d", 0.2371, 0.2119, 0.0733]]}}, "values": {"formation_energy_eV_per_atom": -2.994, "energy_above_hull_meV_per_atom": 8, "band_gap_eV": 2.29, "gap_is_direct": false, "least_direct_gap_eV": 2.34, "density_g_per_cm3": 8.11, "volume_Å3_per_atom": 11.67, "magnetic_order": "antiferromagnetic", "kind_of_order_is_decided_in_this_method": true, "net_moment_μB_per_formula_unit": 0.0, "formation_energy_with_spin_orbit_eV_per_atom": -2.99, "band_gap_with_spin_orbit_eV": 2.2, "dimensions_of_bonding": 3, "is_polar": false, "nearest_neighbours_Å": {"Ta–O": 1.94, "Mn–O": 2.06}, "neighbours": {"Mn": "6 O (2 at 2.06, 2 at 2.19 and 2 at 2.33 Å) [MnO₆ octahedron, uneven bonds, angles 77 to 105°]", "Ta1": "6 O (2 at 1.94, 2 at 1.96 and 2 at 2.07 Å) [TaO₆ octahedron, angles 76 to 99°]", "Ta2": "6 O (2 at 1.94, 2 at 2.01 and 2 at 2.03 Å) [TaO₆ octahedron, angles 81 to 105°]", "O1": "2 Ta at 1.96 and 2.07 Å and 1 Mn at 2.06 Å", "O2": "2 Ta at 1.94 and 2.03 Å and 1 Mn at 2.19 Å", "O3": "2 Ta at 1.94 and 2.01 Å (135° apart) and 1 Mn at 2.33 Å"}, "shortest_distances_of_other_pairs_Å": {"Ta–Ta": 3.18, "Mn–Ta": 3.23}, "lowest_mixture_of_other_formulas": [{"formula": "Ta2O5", "space_group": "C2/c", "share_of_atoms": 0.518, "formation_energy_eV_per_atom": -3.196, "structure_is_by_analogy": true}, {"formula": "Mn3Ta2O8", "space_group": "C2/c", "share_of_atoms": 0.481, "formation_energy_eV_per_atom": -2.702, "structure_is_by_analogy": true}], "energy_above_that_mixture_meV_per_atom": -36}, "measured": ["Measured: density 8.02 g/cm³ (columbite, X-ray density).", "Measured: volume 11.71 Å³/atom (diffraction)."], "notes_on_the_results": {"notes": ["Through its 6 O, Mn shares edges with 2 Ta, and corners with 8 Ta. Through its 6 O, Ta1 shares edges with 2 Ta, and corners with 6 Mn and 2 Ta (Ta–O–Ta 137°). Through its 6 O, Ta2 shares edges with 2 Mn, and corners with 2 Mn and 6 Ta (Ta–O–Ta 135 to 137°).", "The crystal lies 8 meV per atom above another structure of this formula, a measured one (COD 8103683) in space group Pbcn too but with its atoms arranged differently. That structure has a formation energy of −3.002 eV per atom and 11.8 Å³ per atom, and is listed with 36 atoms in its primitive cell. On its own mesh of k-points, that structure's gap is 3.2 eV in r²SCAN+U (a full calculation may find another magnetic order, and a gap that differs by about 1 eV).", "The Mn₃Ta₂O₈ in the mixture lies 18 meV per atom below a measured form, which is in space group I4_1/a (COD 4343261).", "Occupations of the d shells' natural orbitals, out of 1 for each spin, with U = 1.7 eV on Mn: Mn, majority 1.00, 0.99 × 2, 0.98 × 2 and minority 0.09 × 2, 0.03 × 3.", "The band gap is indirect, from a point near k = (0.21, 0.08, 0.3) to a point near k = (0, 0, 0.28). At their nearest, the two edges' k-points lie 0.29 Å⁻¹ apart. The least direct gap lies at a point near k = (0, 0.5, 0.3). Here k is in the reciprocal axes of the conventional cell."]}, "run_times": {"relaxation_and_ground_state": ["The learned potential PET-OMat, first guess at the structure, which DFT may not use (36 atoms): 9 s on 4 vCPUs (AMD EPYC).", "r²SCAN+U single point, 5 runs (36 atoms, 24 k-points, spin-polarised): from 33 s (light settings) to 53 s on 4 vCPUs (Intel Xeon), summing to 3.6 min.", "r²SCAN+U single point, 10 runs (spin-polarised): from 9 s (36 atoms, 32 k-points, light settings) to 84 s (36 atoms, 96 k-points) on 16 vCPUs (Intel Xeon), summing to 6.6 min.", "r²SCAN+U relaxation (36 atoms, 24 k-points, spin-polarised, 6 steps): 20 s on 16 vCPUs (Intel Xeon).", "r²SCAN+U single point with band energies, 4 runs (36 atoms, spin-polarised): from 32 s (96 k-points, bands at 17 k-points) to 2.0 min (96 k-points, bands at 59 k-points) on 16 vCPUs, summing to 3.6 min.", "r²SCAN+U+SOC single point with band energies (36 atoms, 16 k-points, bands at 16 k-points): 52 s on 16 vCPUs (Intel Xeon).", "Together these used 3.3 vCPU-hours."]}}